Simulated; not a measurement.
{"material": "A free film of polar orthorhombic (Pca2₁) HfO2 with (111) faces, 5 layers of cations thick, at -3% biaxial strain, with 1 × (OH⁻ added on the polarisation's positive face and H⁺ added on its negative one) in the cell", "series": ["A free film of polar orthorhombic (Pca2₁) HfO2 with (111) faces, 5 layers of cations thick, with 1 × (OH⁻ added on the polarisation's positive face and H⁺ added on its negative one) in the cell. What changes is the strain.", "A free film of polar orthorhombic (Pca2₁) HfO2 with (111) faces, 5 layers of cations thick, at -3% biaxial strain. What changes is what cancels the polarisation's bound charge.", "A free film of a compound in the phase polar orthorhombic (Pca2₁) with (111) faces, 5 layers of cations thick, at -3% biaxial strain, with 1 × (OH⁻ added on the polarisation's positive face and H⁺ added on its negative one) in the cell. What changes is the compound."], "method": "Plane-wave PAW DFT in VASP 6.6.1, with static nuclei and a 600 eV cutoff, on a neutral periodic film of Hf20O41H2 with 14 Å of vacuum and a dipole correction. It was cut from the crystal's r²SCAN+rVV10 structure (indexed on a cell of 5.225, 5.015 and 5.038 Å at 90.0°, 90.0° and 90.0°), with a face of 6.895 × 7.025 Å at 60.8°. Energies are on a 1×2 k-mesh that is shifted off Γ. Levels are on a 2×2 one with Γ, which can miss a band's edge, and so are HSE06's energies, as differences from r²SCAN+rVV10's. One-shot HSE06 is HSE06's energy and levels on r²SCAN+rVV10's orbitals, without self-consistency. There is no vibrational energy, substrate or electrode. The learned potential PET-MAD, with an electrostatic term of ours, relaxed 792 arrangements of a face on 1 cut of the crystal, with the inside held, and then 32 whole films. It also relaxed 3 starts made from the forms that like films take at another thickness or strain, in a smaller cell or in a like compound. With steps from PET-MAD, r²SCAN+rVV10 relaxed 1 structure. No larger cell was searched, and no other phase unless this film or a like one fell into it. Every atom was free, with no symmetry. The other functionals' values are single points on that structure and on its crystal's. By our own marks, a film keeps its phase if at most a twentieth of its middle layers' bonds break, as few are new, and as vectors they lie within 0.35 Å of the crystal's on average. A bond that moves by over 1.2 Å counts as broken.", "known_errors": ["We have no measured energy for this sort of ending.", "The crystals' ionisation energies in HSE06, one-shot or self-consistent, against 9 from photoemission on oxides and GaN: 7% off on average (our mark is 10%), and 3 are too large in size; the changes between them are 71% off (mark 50%), and 24 of 27 go the right way. This missed our marks.", "A search with twice the effort, from another seed, found a lower form, by over 0.02 J/m², in 3 of 34 films with an ending or moved ions that keep their phase. The largest gain was 0.09 J/m², or 8% of their mean surface energy.", "The records give the forms so found, but a film with no such start may have missed as much.", "With hydrogen on the faces, the levels depend on which of several nearly tied arrangements is lowest. In 33 of our first 94 watered films with several forms, those within 0.1 eV of each other differed by over 0.5 eV in the vacuum's step, and by up to 1.9 eV, or 30% of an ionisation energy.", "In PBEsol, Quantum ESPRESSO's energies for each area differ from VASP's by 1.1% on average, in 82 of our bare films.", "On average over the 348 of our bare HfO2 films that had both, one-shot HSE06 differs from self-consistent HSE06 by 0.3% in the energy for each area, +0.05 eV (+0.6%) in the ionisation energy and +0.13 eV (+2.5%) in the gap.", "Another code, our DFT code, with its own PAW files, puts the polar, antipolar and tetragonal crystals' r²SCAN+rVV10 energies over the monoclinic's within 2.1 meV per cation of VASP's, and within 3.5%."], "doubts": ["Some of these results are doubtful; see the notes after them."], "thickness_at_the_crystal's_density_nm": 1.51, "r²SCAN+rVV10_phase": "Of the 53 bonds that its middle has as cut, it has broken 0, and it has made 0 new. As vectors they lie 0.02 Å from the crystal's. The coordination there is 6.8. So it keeps its phase.", "energies": {"about": "The film's energy over that of its crystal under the same strain and the gases, for the area of its two faces, so it's their mean. The cell takes up 1 H2O, as free molecules at 0 K.", "surface_energy_J_per_m2": {"r²SCAN+rVV10": 1.087, "r²SCAN": 0.854, "PBEsol": 0.8, "LDA": 0.976, "one-shot HSE06": 0.767, "spread_as_percent_of_the_main_value": 29}, "the_compound's_usual_phase": "monoclinic (P2₁/c)", "the_film's_energy_over_that_phase's_crystal_and_the_gases_meV_per_cation": {"r²SCAN+rVV10": 418.9, "r²SCAN": 386.9, "PBEsol": 354.3, "LDA": 349.1, "one-shot HSE06": 366.4}, "its_own_crystal's_part_of_that_meV_per_cation": {"r²SCAN+rVV10": 132.2, "r²SCAN": 161.7, "PBEsol": 143.3, "LDA": 91.7, "one-shot HSE06": 164.1}, "energy_of_the_change_from_the_bare_film_eV": {"for": "each pair of charges", "r²SCAN+rVV10": -1.993, "r²SCAN": -1.859, "PBEsol": -1.738, "LDA": -2.271, "one-shot HSE06": -1.723, "methods_agree_on_the_sign": "yes"}}, "r²SCAN+rVV10_stress": {"about": "The film's stress beyond its crystal's, as the mean of its two faces. It's positive where a face would shrink, and x is along the cell's first axis.", "surface_stress_N_per_m": {"xx": 6.23, "yy": 3.19, "xy": 0.0}, "the_crystal's_own_GPa": {"xx": -13.88, "yy": -15.97, "xy": -1.22}}, "r²SCAN+rVV10_polarisation": {"the_crystal's_bound_charge_by_formal_charges": "1.02 e on each face of the cell (39 μC/cm²), positive on the bottom", "opposite_charge_of_the_moved_ions_e": 1, "cations'_mean_shift_against_the_anions_along_x_y_and_the_normal_A": {"in_the_crystal": [0.204, -0.122, -0.192], "in_the_film's_middle": [0.204, -0.127, -0.196]}, "about_that_shift": "The film's is the crystal's, plus the mean change in each middle cation's offset from the centre of the 8 anions that are its nearest in the unstrained crystal. ", "that_shift_in_the_middle_along_the_crystal's_as_percent_of_it": 101}, "levels_eV": {"the_top's_vacuum_over_the_bottom's": {"r²SCAN+rVV10": -0.03, "r²SCAN": -0.03, "PBEsol": -0.05, "LDA": -0.04}, "about_the_edges": "Against the vacuum beside each face. The film's own edges are its last filled and first empty levels, wherever in the film they lie. The crystal's edges are those of the bulk, placed by the mean potential at the middle layers' cations, so they leave out surface states and confinement.", "the_film's_own_edges": {"r²SCAN+rVV10": {"top": {"ionisation_energy": 6.53, "electron_affinity": 1.85}, "bottom": {"ionisation_energy": 6.56, "electron_affinity": 1.89}, "gap": 4.67}, "one-shot HSE06": {"top": {"ionisation_energy": 7.28, "electron_affinity": 1.38}, "bottom": {"ionisation_energy": 7.32, "electron_affinity": 1.42}, "gap": 5.9}}, "the_crystal's_edges": {"r²SCAN+rVV10": {"top": {"ionisation_energy": 6.73, "electron_affinity": 1.73}, "bottom": {"ionisation_energy": 6.77, "electron_affinity": 1.77}, "gap": 5.0}, "one-shot HSE06": {"top": {"ionisation_energy": 7.47, "electron_affinity": 1.24}, "bottom": {"ionisation_energy": 7.51, "electron_affinity": 1.28}, "gap": 6.23}}}, "r²SCAN+rVV10_structure": {"about": "Coordinations are Hoppe's effective ones, with their weighted bond lengths. An anion's charge is Bader's, with its hydrogens'. A face's anions are those down to 1.2 Å under its outer layer of cations.", "space_group_within_0.05_A": "P1", "its_cut_leaves_two_like_faces": false, "the_crystal": {"coordination": 6.8, "bond_A": 2.107, "bader_charge_e": 2.65, "anions": ["4 O on 3 cations at 2.08 Å, -1.32 e", "4 O on 4 cations at 2.15 Å, -1.33 e"]}, "layers_of_cations_from_the_top": {"coordination": [6.0, 6.8, 6.8, 6.8, 6.2], "bond_A": [2.088, 2.107, 2.108, 2.109, 2.114], "bader_charge_e": [2.63, 2.65, 2.65, 2.65, 2.63]}, "spacings_between_them_A": [3.007, 3.018, 3.005, 3.016], "their_changes_from_the_crystal's_percent": [-0.2, 0.2, -0.3, 0.1], "each_face's_anions_and_any_foreign_ones_inside": {"top": ["1 O on 2 cations at 1.98 Å, -1.27 e", "4 O on 3 cations at 2.11 Å, -1.32 e", "2 O on 4 cations at 2.15 Å, -1.32 e", "1 OH on 2 cations at 2.16 Å, -0.69 e"], "bottom": ["5 O on 3 cations at 2.14 Å, -1.32 e", "2 O on 4 cations at 2.15 Å, -1.33 e", "1 OH on 2 cations at 2.21 Å, -0.69 e"]}, "cell_A": [[6.895, 0.0, 0.0], [3.432, 6.129, 0.0], [0.0, 0.0, 30.2]], "fractional_positions": {"H": "0.9428 0.9940 0.7684; 0.0312 0.5228 0.2316", "O": "0.8964 0.9571 0.7413; 0.3840 0.6571 0.7313; 0.9609 0.5538 0.7242; 0.4376 0.0333 0.7225; 0.7878 0.3379 0.7065; 0.3168 0.3808 0.6774; 0.7779 0.8699 0.6679; 0.1567 0.9624 0.6658; 0.5765 0.6389 0.6402; 0.0398 0.3473 0.6307; 0.6409 0.2347 0.6266; 0.1174 0.6882 0.6213; 0.4500 0.0302 0.6054; 0.9795 0.0575 0.5782; 0.4422 0.5477 0.5682; 0.8208 0.6457 0.5648; 0.2302 0.3209 0.5399; 0.6944 0.0393 0.5321; 0.3036 0.9154 0.5274; 0.7791 0.3716 0.5207; 0.1105 0.7119 0.5062; 0.6415 0.7403 0.4784; 0.1037 0.2246 0.4681; 0.4729 0.3327 0.4649; 0.8887 0.0011 0.4403; 0.3509 0.7269 0.4333; 0.9694 0.5969 0.4278; 0.4404 0.0543 0.4206; 0.7683 0.3950 0.4097; 0.3024 0.4227 0.3773; 0.7611 0.9068 0.3680; 0.1281 0.0202 0.3640; 0.5239 0.6858 0.3444; 0.9857 0.4319 0.3376; 0.6377 0.2737 0.3278; 0.0946 0.7422 0.3205; 0.4109 0.0972 0.3030; 0.9598 0.0906 0.2729; 0.6941 0.7511 0.2694; 0.4305 0.5705 0.2677; 0.0815 0.4111 0.2540", "Hf": "0.6293 0.6891 0.7037; 0.6329 0.1648 0.6963; 0.1224 0.7098 0.6960; 0.1205 0.2394 0.6950; 0.3096 0.3660 0.6020; 0.2983 0.8516 0.6009; 0.7924 0.9069 0.5977; 0.7804 0.3970 0.5921; 0.9716 0.0446 0.5032; 0.9631 0.5311 0.4991; 0.4516 0.5922 0.4979; 0.4420 0.0781 0.4929; 0.6326 0.7258 0.4039; 0.6229 0.2152 0.3999; 0.1096 0.2741 0.3982; 0.1054 0.7630 0.3931; 0.2893 0.4201 0.3052; 0.7712 0.9582 0.3011; 0.2988 0.8794 0.2985; 0.7786 0.4424 0.2909"}}, "notes_on_the_results": {"doubts": ["The bare film leaves this phase, so the energy of the change from it includes that, and is only rough. "]}, "run_times": ["a crystal's r²SCAN+rVV10 relaxation in VASP, with steps from PET-MAD, 2 runs (12 atoms): 430 to 687 s each on 8 vCPUs (AMD EPYC).", "a search of the faces with the learned potential PET-MAD, 5 runs (60 to 63 atoms): 314 to 477 s each on 16 vCPUs (AMD EPYC, Intel Xeon).", "a film's r²SCAN+rVV10 relaxation in VASP, with steps from PET-MAD, 13 runs (60 to 63 atoms): 511 to 2,316 s each on 16 vCPUs (AMD EPYC, Intel Xeon).", "relaxations with the learned potential PET-MAD, 3 runs (60 to 63 atoms): 57 to 150 s each on 8 vCPUs (AMD EPYC).", "a film's single points in VASP, in r²SCAN+rVV10, r²SCAN, PBEsol and the LDA, with Bader's charges by critic2, 2 runs (60 to 63 atoms): 989 to 1,028 s each on 16 vCPUs (AMD EPYC).", "a film's one-shot HSE06 single point in VASP, after one in r²SCAN+rVV10, 2 runs (60 to 63 atoms): 1,127 to 1,613 s each on 16 vCPUs (AMD EPYC).", "a crystal's single points in VASP, in r²SCAN+rVV10, r²SCAN, PBEsol and the LDA, with Bader's charges by critic2, 3 runs (12 atoms): 172 to 257 s each on 8 vCPUs (AMD EPYC).", "a crystal's one-shot HSE06 single point in VASP, after one in r²SCAN+rVV10, 4 runs (12 atoms): 124 to 282 s each on 8 vCPUs (AMD EPYC).", "a crystal's r²SCAN+rVV10 relaxation in VASP, with steps from PET-MAD (12 atoms): 473 s on 16 vCPUs (AMD EPYC).", "a crystal's single points in VASP, in r²SCAN+rVV10, r²SCAN, PBEsol and the LDA, with Bader's charges by critic2 (12 atoms): 176 s on 16 vCPUs (AMD EPYC).", "a molecule's r²SCAN+rVV10 relaxation in VASP, and its single points in the other functionals (3 atoms): 457 s on 16 vCPUs (AMD EPYC)."]}